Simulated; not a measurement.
{"formula": "Zr2Ga", "space_group": "I4/mcm", "property": "relaxed structure and ground state", "method": {"name": "BEEF-vdW", "program": "VASP 6.6.1", "in_general": "The crystal is relaxed with density functional theory in VASP, a plane-wave PAW code, using BEEF-vdW, a nonlocal van der Waals functional that was trained on molecules, solids and surfaces, with spin. DFT starts from a learned potential's guess (PET-MAD or PET-OMat) where that lies near the starting structure, and from the starting structure too where the guess goes far. A few collinear magnetic orders are tried wherever a moment survives, and the relaxation keeps the starting symmetry unless such an order lowers it. All this is at 0 K, for perfectly ordered crystals, without zero-point energy, spin–orbit coupling or a Hubbard U. VASP gives the energies, forces and stresses, and our own optimiser moves the atoms and the cell, with the stress corrected for the finite cutoff."}, "structure": {"cell": {"a": 6.73, "c": 5.452}, "sites": [["Zr", "8h", 0.1535, 0.6535, 0], ["Ga", "4a", 0, 0, 0.25]], "relaxed_in": "BEEF-vdW", "starting_structure": "a measured one from the Crystallography Open Database", "before_relaxation": {"space_group": "I4/mcm", "cell": {"a": 6.708, "c": 5.437}, "sites": [["Zr", "8h", 0.1543, 0.6543, 0], ["Ga", "4a", 0, 0, 0.25]]}}, "values": {"volume_Å3_per_atom": 20.58, "density_g_per_cm3": 6.78, "formation_energy_eV_per_atom": -0.45, "band_gap_eV": 0.0, "magnetic_order": "none"}, "measured": ["Measured at an unlisted temperature: a = 6.708 Å and c = 5.437 Å (Havinga et al., Journal of the Less-Common Metals 27, 169, 1972; COD 1524521). The relaxed volume is 0.9% larger. In the measured cell, the relaxed fractional coordinates put every atom within 0.01 Å of its measured place."], "notes_on_the_results": {"notes": ["Relaxed Zr₂Ga: space group I4/mcm, 6 atoms in the primitive cell, 20.58 Å³ per atom, 6.78 g/cm³", "Neighbours: Zr has 4 Ga at 2.89 Å and 11 Zr (1 at 2.92 and 10 at 3.29 to 3.61 Å). Ga has 2 Ga at 2.73 Å and 8 Zr at 2.89 Å.", "Formation energy: −0.450 eV per atom, from hcp Zr (space group P6_3/mmc) and α-Ga (space group Cmce).", "Magnetism: no moments. No lower state came from starting with parallel spins.", "Band gap (BEEF-vdW): none, so it is a metal. The density of states at the Fermi level, averaged over about 0.1 eV, is 1.00 per eV per atom."]}, "run_times": {"this_calculation": ["VASP, BEEF-vdW single point, 4 runs (6 atoms): from 24 s (192 k-points, light settings) to 71 s (360 k-points) on 16 vCPUs, summing to 3.4 min.", "The learned potential PET-OMat, finite-difference Hessian to precondition DFT's relaxation (6 atoms): 11 s on 4 vCPUs (AMD EPYC).", "VASP, BEEF-vdW relaxation (6 atoms, 192 k-points, 5 steps): 2.0 min on 16 vCPUs (Intel Xeon).", "VASP, BEEF-vdW single point with band energies (6 atoms, 7×7×7 k-mesh, bands at 94 k-points): 68 s on 16 vCPUs (Intel Xeon).", "Together these used 1.8 vCPU-hours."]}}